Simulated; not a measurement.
{"formula": "ScMn3Si2", "space_group": "P6/mmm", "property": "relaxed structure and formation energy", "method": {"name": "r²SCAN", "program": "dft", "known_error": "On magnetic metals in our tests, it missed measured formation enthalpies by 0.08 eV per atom and volumes by 2% on average. Its competing phases and elements may have used any of our builds. Put on one zero, their energies agreed within 0.13 meV per atom in nine of ten, but about one magnetic run in fifty ended in another state."}, "notes": ["A learned potential took the relaxation's first steps, and DFT finished it. No distortion of lower symmetry was looked for, except any that an order of spins or orbitals brings, so the crystal may be unstable against one.", "The hull is built from a list of measured and predicted phases of these elements, in the same method. Most of those were relaxed by a learned potential and then loosely by DFT, which in a few left the potential's cell as it was.", "In our tests the cohesive energies of 22 transition metals missed by 0.4 eV per atom on average, and a compound carries its elements' errors in proportion.", "The states at the Fermi level are averaged over about 0.1 eV.", "The formation energy is relative to hcp Sc (ferromagnetic in r²SCAN, unlike the real metal; the moments lower that metal by about 40 meV per Sc atom), antiferromagnetic δ-Mn (lower in r²SCAN than its usual form) and diamond Si.", "Our list of phases has no other structure of this formula, so none was compared.", "r²SCAN can give a metal moments that are too large, or that the real one lacks, and can choose the wrong order."], "caution": "Some of these results are doubtful; see the notes after them.", "structure": {"cell": {"a": 5.167, "c": 3.818}, "sites": [["Sc", "1a", 0, 0, 0], ["Mn", "3g", 0.5, 0, 0.5], ["Si", "2c", "1/3", "2/3", 0]], "relaxed_in": "r²SCAN", "before_relaxation": {"source": "a calculated one from the Alexandria database", "space_group": "P6/mmm", "cell": {"a": 5.025, "c": 3.794}, "sites": [["Sc", "1a", 0, 0, 0], ["Mn", "3g", 0.5, 0, 0.5], ["Si", "2c", "1/3", "2/3", 0]]}}, "values": {"formation_energy_eV_per_atom": -0.424, "energy_above_hull_meV_per_atom": 89, "cohesive_energy_eV_per_atom": 4.27, "band_gap_eV": 0.0, "states_at_fermi_level_per_eV_per_atom": 0.43, "unenhanced_sommerfeld_coefficient_mJ_per_K2_per_mol_of_atoms": 1.01, "density_g_per_cm3": 5.0, "volume_Å3_per_atom": 14.71, "magnetic_order": "antiferromagnetic", "kind_of_order_is_decided_in_this_method": true, "net_moment_μB_per_formula_unit": 0.0, "dimensions_of_bonding": 3, "is_polar": false, "nearest_neighbours_Å": {"Mn–Si": 2.42, "Sc–Si": 2.98}, "neighbours": {"Sc": "6 Si at 2.98 Å, 12 Mn at 3.21 Å and 2 Sc at 3.82 Å", "Mn": "4 Si at 2.42 Å, 4 Mn at 2.58 Å and 4 Sc at 3.21 Å [icosahedron]", "Si": "6 Mn at 2.42 Å, 3 Sc at 2.98 Å and 3 Si at 2.98 Å"}, "lowest_mixture_of_other_formulas": [{"formula": "ScMnSi", "space_group": "Pnma", "share_of_atoms": 0.5, "formation_energy_eV_per_atom": -0.679, "structure_is_by_analogy": true}, {"formula": "Mn5Si3", "space_group": "P6_3/mcm", "share_of_atoms": 0.333, "formation_energy_eV_per_atom": -0.378, "structure_is_from": "the Materials Project"}, {"formula": "Mn3Si", "space_group": "I4/mmm", "share_of_atoms": 0.167, "formation_energy_eV_per_atom": -0.283, "structure_is_from": "our own calculations"}], "energy_above_that_mixture_meV_per_atom": 89}, "notes_on_the_results": {"notes": ["A non-collinear magnetic order, of which none was calculated, is likely to be lower.", "In its magnetic order, a distortion strains the crystal by up to 0.8% and shifts atoms by up to 0.08 Å, which is averaged out in the structure that is given."]}, "run_times": {"relaxation_and_ground_state": ["The learned potential PET-OMat, first guess at the structure, which DFT may not use (6 atoms): 8 s on 4 vCPUs (AMD EPYC).", "r²SCAN single point, 4 runs (6 atoms, spin-polarised): from 12 s (150 k-points) to 22 s (768 k-points, light settings) on 4 vCPUs, summing to 71 s.", "r²SCAN relaxation, 3 runs (spin-polarised): from 12 s (6 atoms, 640 k-points, 8 steps) to 25 s (12 atoms, 320 k-points, 7 steps) on 16 vCPUs (AMD EPYC), summing to 59 s.", "r²SCAN single point, 8 runs: from 5 s (6 atoms, 704 k-points, light settings) to 18 s (12 atoms, 384 k-points, spin-polarised, light settings) on 4 vCPUs (AMD EPYC), summing to 1.7 min.", "r²SCAN single point, 9 runs (12 atoms, spin-polarised): from 8 s (320 k-points, light settings) to 15 s (504 k-points) on 16 vCPUs (AMD EPYC), summing to 1.7 min.", "r²SCAN single point with band energies (12 atoms, 504 k-points, bands at 240 k-points, spin-polarised): 28 s on 16 vCPUs (AMD EPYC).", "Together these used 63 vCPU-minutes."]}}